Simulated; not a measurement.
{"formula": "Cu3GaAl2Se6", "space_group": "C2", "property": "point defect", "of": {"defect": "Tb on Cu's site", "site": ["Cu", "2a", 0, 0, 0]}, "method": {"name": "HSE06 supercell at one k-point, with the atoms held where r²SCAN left them after a search in PBEsol, and corrected for its size, with the 4f electrons of Tb held in the core, as many as Tb³⁺ has", "program": "VASP 6.6.1, with our DFT code for the band gap and the permittivities, and pydefect 0.10.1 for the correction", "known_error": "This sort of defect wasn't checked systematically, but donors' levels deeper than 0.1 eV were 0.3 eV from measured ones on average, and anion vacancies' 0.5 eV; any level at which the 4f shell of Tb gains or loses an electron is missing, and so is any charge that needs one."}, "notes": ["The 4f electrons of Tb are held in the core, so any band edge, level or trapping that they would bring is left out.", "Only the nearest neighbours are listed, so longer bonds may be left out.", "The remaining notes are on the crystal's structure and ground state.", "r²SCAN puts Cu's and Ag's filled d levels too high, so such a compound's gap is typically 0.6 to 1.1 eV too narrow, and can close."], "structure": {"cell": {"a": 7.919, "b": 11.061, "c": 12.521, "beta": 108.43}, "sites": [["Cu", "2a", 0, 0, 0], ["Cu", "2b", 0, 0.2517, 0.5], ["Cu", "4c", 0.1665, 0.5008, 0.3336], ["Cu", "4c", 0.1666, 0.75, 0.8328], ["Ga", "4c", 0.1668, 0.2505, 0.8337], ["Al", "2a", 0, 0.5005, 0], ["Al", "2b", 0, 0.7507, 0.5], ["Al", "4c", 0.1669, 1.0006, 0.3334], ["Se", "4c", 0.0822, 0.6245, 0.1665], ["Se", "4c", 0.0814, 0.8758, 0.6656], ["Se", "4c", 0.0834, 0.3765, 0.6662], ["Se", "4c", 0.0845, 0.1244, 0.1669], ["Se", "4c", 0.25, 0.3762, 0.0013], ["Se", "4c", 0.2495, 0.626, 0.5011]], "relaxed_in": "r²SCAN", "starting_structure": "a guess, made by putting other elements into another crystal's structure, and relaxing or resizing it with learned potentials"}, "values": {"host_band_gap_eV": 1.91, "stable_charges": [2, 0], "transition_levels": [{"charges": "+2/0", "above_valence_band_eV": 1.42, "below_conduction_band_eV": 0.49}]}, "ground_state": {"method": "r²SCAN", "program": "our DFT code", "energy_above_hull_meV_per_atom": 1, "magnetic_order": "none"}, "notes_on_the_results": {"notes": ["Charges from +2 to −2 were calculated, in a supercell of 72 atoms whose images lie 11.1 Å apart. There, at one mean-value k-point, away from Γ, VASP relaxed 16 defect structures with PBEsol, and then, with r²SCAN, the best at each charge that the defect held. A relaxation stops, often at its first step in the second functional, once it is predicted to gain under 4 meV more in the first or 8 meV in the second, and that gain is counted. One that runs out of steps may have up to 50 meV left. The size correction (after Kumagai and Oba) uses a static permittivity of 9.6 to 10.1 by axis. Of three sites it is on the one that is lowest at a charge of +2, by 0.01 and 0.03 eV in PBEsol. Its other charges were started only there, and on another site its levels may differ. Of the four sites that Cu has, only three were calculated.", "VASP then ran HSE06 on five of the defect's structures and on the perfect cell, with the atoms held. Those are the states that were stable in r²SCAN or might become so, and the hybrid hasn't tested any other charge. The valence-band top is the perfect cell's highest level, moved by r²SCAN's step from its k-point to the true top, and the gap of 1.9 eV is HSE06's by our DFT code.", "As the Fermi level rises through the gap, the defect's charge goes from +2 to 0. (+2/0) lies 1.42 eV above the valence-band top and 0.49 eV below the conduction-band bottom. It takes more than one electron at once (negative U), and there the charge +1 lies 0.15 eV higher. No negative state was found to be stable in the gap (though the crossing (0/−1) lies only 0.32 eV inside the conduction band).", "Counting from the valence-band top, the study from r²SCAN's energies, in the same gap, has (+2/0) at 1.43 eV.", "At a charge of +2, it has 4 Se at 2.72 Å, where Cu had 4 Se at 2.41 Å. At a charge of 0, it has 4 Se at 2.65 to 2.94 Å and 1 Ga at 2.84 Å, where Cu had 4 Se at 2.41 Å, and lies 0.6 Å off the site, and one Se atom has moved 0.7 Å away from the defect's site."]}, "run_times": {"this_property": ["Our DFT code, r²SCAN single point (24 atoms, 24 k-points): 23 s on 4 vCPUs (AMD EPYC).", "Our DFT code, HSE06 single point with band energies (24 atoms, 45 k-points, bands at 1 k-point): 8.0 min on 32 vCPUs (AMD EPYC).", "Our DFT code, r²SCAN single point with band energies (24 atoms, 45 k-points, bands at 4 k-points): 18 s on 16 vCPUs (AMD EPYC).", "Our DFT code, r²SCAN DFPT Γ-point phonons, permittivity and Born charges with their ground state (24 atoms, 45 k-points, 192-point k-mesh for the density and further k-points of its own for the field's response): 12 min on 16 vCPUs (AMD EPYC).", "pydefect, finite-size charge corrections, 23 runs: 2 to 5 s each on 4 vCPUs, summing to 66 s.", "Its runs, timed or not, include those on the perfect crystal, and the semilocal search for the defect's structures."]}}